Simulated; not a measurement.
{"molecule": "InH2(tBu)", "what": "The cross section and rate for the ionisation of (tert-butyl)dihydridoindium by electrons, with its polarisability, in the gas", "formula": "C4H11In", "ligands": {"tBu": "tert-butyl"}, "about": "Each species is calculated as one molecule in vacuum, in its lowest form found. Molecules are chosen to fill series, and some have never been made.", "series": ["The ions of MH2(tBu), in the gas", "The ions of InH2X, in the gas", "The ions of InH₃₋ₙ(tBu)ₙ, in the gas"], "method": {"structure": "The lowest form found of the neutral, a singlet, from starts that the learned potential OrbMol-v2 proposed. It was relaxed in ωB97X-D3(BJ), in PySCF.", "cross_section": "The binary-encounter-Bethe (BEB) model of Kim and Rudd (Phys. Rev. A 50, 3954), a formula with no fitted constant, on the binding and kinetic energies of Hartree–Fock orbitals from PySCF 2.15.1. Those are in def2-TZVP. The level with the largest share (100%) of the orbital that ωB97X-D3(BJ)'s ion lacks is moved to ωB97M-V's vertical ionisation energy, as is any that lies above that, and the others keep Hartree–Fock's energies, which are often too deep. The rates depend strongly on those levels, so they're rougher than the peak. It's the total over all the ions that a collision gives, but leaves out excitation followed by autoionisation. Orbitals of like energies are listed together. Atoms beyond Ne have that basis uncontracted, and SBKJC core potentials, after Huo and Kim (Chem. Phys. Lett. 319, 576). Ionisation from those cores is left out.", "on_G₀W₀'s_levels": "The same sum, on ωB97X-D3(BJ)'s orbitals in that basis, with their binding energies from PySCF's G₀W₀ (density-fitted, by analytic continuation), and with no level moved. Each estimates a band of the photoelectron spectrum, without spin–orbit coupling, though beyond about 20 eV a real band often breaks up into satellites. Levels that DFT puts deeper than 40 eV only keep DFT's energies, and are marked so. A level's make-up is Löwdin's, in the free atoms' orbitals.", "dipole_and_polarisability": "ωB97M-V without its VV10 term, in PySCF, with all electrons in x2c-TZVPPall and diffuse functions. The polarisability is the electronic part alone, from the dipole in small static fields."}, "checks_against_measurements": ["On 13 measured peak cross sections of main-group molecules (etchants, CO2 and halides of Si, Ga, Ge and Sn), BEB on Hartree–Fock's levels is off by a mean of 1.54 Å² (20.6%), and it misses the limits that were set beforehand (20% in values, 50% in their differences, and 85% of those with the right sign). Its mean signed error is -9.8%, and its largest is 3.71 Å². Its differences between related molecules are 38% off, and 10 of the 11 that are clearly not zero have the right sign. On those 13, BEB on G₀W₀'s levels is off by 22.7%, and misses the limits too. On 7 more (alcohols, oxides of nitrogen and C2H2), which are too few to judge, the two are off by 12.5% and 20.6%, or 16.1% and 19.5% with a rough value for SiMe4.", "The rates, and the cross sections away from the peak, aren't checked.", "On 240 measured photoelectron bands up to 20 eV, of 50 small closed-shell molecules with no metal (matched in order), G₀W₀ is off by a mean of 0.24 eV (1.6%) and at most 1.0 eV, which passes the limit of 3% that was set beforehand. On 58 measured first bands of closed shells, many with heavy atoms, G₀W₀ is off by a mean of 0.15 eV (1.3%) and at most 0.5 eV, which passes the limit of 3% that was set beforehand. Radicals' aren't checked.", "On 16 measured polarisabilities (of hydrides, halides, three metallocenes and OsO4), ωB97M-V is off by a mean of 0.31 Å³ (3.6%), which passes the limit of 6% that was set beforehand, as do its trends. It had no case like this one, so this counts as unchecked."], "vertical_ionisation_energy_eV": {"ωB97M-V": 8.53, "PBE0-D3(BJ)": 8.36, "r²SCAN-D4": 8.24, "B2GP-PLYP-D3(BJ)": 8.51, "CCSD(T)": 8.61}, "Hartree–Fock_orbitals_[binding_eV,kinetic_eV,electrons]": [[9.1, 31.1, 2, "moved to the ionisation energy"], [10.7, 18.8, 2], [12.6, 34.3, 4], [14.0, 18.5, 2], [14.0, 28.2, 2], [14.5, 26.7, 4], [16.1, 25.8, 4], [17.0, 22.2, 2], [20.0, 35.9, 2], [25.2, 35.7, 4], [27.6, 119.5, 10], [29.4, 40.7, 2], [97.0, 89.6, 6], [144.3, 59.7, 2], [305.3, 435.9, 8]], "BEB_cross_section_Å²": {"10 eV": 0.295, "12 eV": 0.872, "15 eV": 2.32, "20 eV": 5.78, "30 eV": 10.7, "50 eV": 14.8, "70 eV": 15.7, "100 eV": 15.2, "200 eV": 12.2, "500 eV": 7.23, "1000 eV": 4.42}, "its_peak": {"eV": 74, "Å²": 15.7}, "BEB_rate_coefficient_for_Maxwellian_electrons_m³_per_s": {"kT = 2 eV": {"value": 4.9e-16, "with_the_methods'_highest_and_lowest_ionisation_energies": [4.7e-16, 5.6e-16]}, "kT = 3 eV": {"value": 3.5e-15, "with_the_methods'_highest_and_lowest_ionisation_energies": [3.4e-15, 3.8e-15]}, "kT = 5 eV": {"value": 2.1e-14, "with_the_methods'_highest_and_lowest_ionisation_energies": [2.1e-14, 2.2e-14]}, "kT = 10 eV": {"value": 1.1e-13, "with_the_methods'_highest_and_lowest_ionisation_energies": [1.1e-13, 1.1e-13]}}, "on_G₀W₀'s_levels": {"G₀W₀_levels_[binding_eV,kinetic_eV,electrons,make-up]": [[8.7, 31.8, 2, "50% C 2p, 28% H 1s"], [10.3, 19.9, 2, "65% H 1s, 28% In 5p"], [11.8, 34.9, 4, "74% C 2p, 23% H 1s"], [13.2, 28.9, 2, "56% C 2p, 42% H 1s"], [13.4, 20.3, 2, "45% H 1s, 37% In 5s"], [13.7, 27.2, 4, "60% C 2p, 37% H 1s"], [15.0, 26.4, 4, "68% C 2p, 28% H 1s"], [15.7, 22.4, 2, "61% C 2p, 24% H 1s"], [17.9, 36.9, 2, "40% C 2p, 28% C 2s"], [22.2, 37.6, 4, "47% C 2s, 33% H 1s"], [24.1, 117.8, 8, "96% In 4d"], [24.4, 118.5, 2, "97% In 4d"], [25.2, 39.2, 2, "61% C 2s"], [84.9, 89.9, 6, "100% In 4p", "DFT's"], [128.0, 60.5, 2, "99% In 4s", "DFT's"], [279.4, 435.5, 8, "99% C 1s", "DFT's"]], "BEB_cross_section_Å²": {"10 eV": 0.239, "12 eV": 0.912, "15 eV": 2.77, "20 eV": 6.73, "30 eV": 12.2, "50 eV": 16.6, "70 eV": 17.4, "100 eV": 16.8, "200 eV": 13.3, "500 eV": 7.89, "1000 eV": 4.82}, "its_peak": {"eV": 72, "Å²": 17.4}, "BEB_rate_coefficient_for_Maxwellian_electrons_m³_per_s": {"kT = 2 eV": 5.3e-16, "kT = 3 eV": 4e-15, "kT = 5 eV": 2.5e-14, "kT = 10 eV": 1.2e-13}, "agreement": "Its first level, at 8.72 eV, is 2% above ωB97M-V's vertical ionisation energy. Its peak is 11% above that on Hartree–Fock's levels, and its rate at kT = 3 eV is 13% above theirs."}, "in_ωB97M-V": {"dipole_moment_D": 0.72, "mean_polarisability_Å³": 13.7}, "atoms_in_ωB97X-D3(BJ)_Å": "In 0.000 0.000 0.000; H -0.855 -0.972 -1.150; H 0.152 -0.554 1.634; C 2.421 1.614 -0.724; C 0.916 1.876 -0.576; C 0.342 2.372 -1.908; C 0.683 2.921 0.521; H 2.953 2.544 -1.006; H 2.874 1.254 0.216; H 2.639 0.870 -1.511; H 0.833 3.315 -2.219; H 0.491 1.640 -2.718; H -0.741 2.574 -1.841; H 1.081 2.591 1.495; H -0.389 3.147 0.658; H 1.184 3.875 0.265", "run_times": ["ωB97X-D3(BJ) relaxations of a neutral species, with its vibrations, and its single points in four functionals and with spin–orbit coupling, and its ions at that structure, its Hartree–Fock orbitals and its dipole in small fields, in PySCF (16 atoms): 456 s on 8 vCPUs (AMD EPYC).", "ωB97X-D3(BJ) single points of a neutral and its cation, with the neutral's Hartree–Fock orbitals and G0W0 levels, in PySCF (16 atoms): 83 s on 4 vCPUs (AMD EPYC)."]}